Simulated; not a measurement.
{"formula": "C11H16Cl3N5Pd", "space_group": "P-1", "property": "point defect", "of": {"defect": "H vacancy", "site": ["H", "2i", 0.3284, 0.9898, 0.0765]}, "method": {"name": "r²SCAN+rVV10 supercell at one k-point, searched from several starting structures in PBEsol, corrected for its size, and set against HSE06's band edges", "program": "VASP 6.6.1, with our DFT code for the band edges and the permittivity, and pydefect 0.10.1 for the correction"}, "notes": ["The remaining notes are on the crystal's structure and ground state.", "In a crystal of molecules, the gap in r²SCAN+rVV10 was typically 35 to 45% narrower than by G₀W₀ in our tests."], "caution": "Some of these results are doubtful; see the notes after them.", "values": {"stable_charges": null, "transition_levels": null, "formation_energy_with_fermi_level_at_valence_band_top_eV": null, "formation_energy_with_fermi_level_in_mid_gap_eV": null}, "structure": {"cell": {"a": 8.2, "b": 8.446, "c": 11.504, "alpha": 79.25, "beta": 67.91, "gamma": 82.27}, "sites": [["Pd", "2i", 0.1022, 0.3167, 0.4334], ["C", "2i", 0.0083, 0.2031, 0.9653], ["C", "2i", 0.0507, 0.2225, 0.0675], ["C", "2i", 0.0933, 0.2885, 0.8464], ["C", "2i", 0.1764, 0.3273, 0.0528], ["C", "2i", 0.2137, 0.5765, 0.6358], ["C", "2i", 0.2132, 0.4005, 0.8312], ["C", "2i", 0.2547, 0.4183, 0.9352], ["C", "2i", 0.2668, 0.7812, 0.444], ["C", "2i", 0.3538, 0.8976, 0.1489], ["C", "2i", 0.378, 0.9776, 0.2492], ["C", "2i", 0.461, 0.9243, 0.8058], ["N", "2i", 0.0506, 0.5617, 0.6541], ["N", "2i", 0.1038, 0.803, 0.4496], ["N", "2i", 0.2973, 0.4944, 0.7135], ["N", "2i", 0.3174, 0.6767, 0.5346], ["N", "2i", 0.4004, 0.8562, 0.3515], ["H", "2i", -0.0138, 0.4863, 0.733], ["H", "2i", 0.088, 0.8803, 0.0228], ["H", "2i", 0.0835, 0.8863, 0.3799], ["H", "2i", 0.0711, 0.2626, 0.765], ["H", "2i", 0.2119, 0.3395, 0.1323], ["H", "2i", 0.2454, 0.8181, 0.1894], ["H", "2i", 0.2618, 0.0589, 0.2904], ["H", "2i", 0.3496, 0.5035, 0.9235], ["H", "2i", 0.3284, 0.9898, 0.0765], ["H", "2i", 0.3421, 1.0026, 0.8446], ["H", "2i", 0.4186, 0.5292, 0.7009], ["H", "2i", 0.4427, 0.6861, 0.5293], ["H", "2i", 0.4471, 0.8668, 0.733], ["H", "2i", 0.4737, 0.8241, 0.1039], ["H", "2i", 0.4732, 0.8301, 0.8817], ["H", "2i", 0.4835, 0.151, 0.6345], ["Cl", "2i", 0.0538, 0.889, 0.7851], ["Cl", "2i", 0.2847, 0.1676, 0.5342], ["Cl", "2i", 0.3294, 0.4635, 0.284]], "relaxed_in": "r²SCAN+rVV10", "starting_structure": "a measured one from the Crystallography Open Database"}, "ground_state": {"method": "r²SCAN+rVV10", "program": "our DFT code", "energy_above_hull_meV_per_atom": 199, "magnetic_order": "none"}, "notes_on_the_results": {"notes": ["Charges from +3 to −1 were calculated, in a supercell of 144 atoms whose images lie 11.0 Å apart. There, at one mean-value k-point, away from Γ, VASP relaxed eleven defect structures with PBEsol, and then, with r²SCAN+rVV10, the best at each charge that the defect held. A relaxation stops, often at its first step in the second functional, once it is predicted to gain under 4 meV more in the first or 8 meV in the second, and that gain is counted. One that runs out of steps may have up to 50 meV left. The size correction (after Kumagai and Oba) uses a static permittivity of 3.1 to 4.5 by axis. Of three sites it is on the one that is lowest at a charge of +1, by 0.76 and 1.84 eV in PBEsol. Its other charges were started only there, and on another site its levels may differ. Of the 16 sites that H has, only three were calculated.", "The band edges are HSE06's, by our DFT code, 3.9 eV apart. Aligned by the mean electrostatic potential, HSE06's valence-band top lies 0.69 eV below r²SCAN+rVV10's, and its conduction-band bottom 0.66 eV above r²SCAN+rVV10's, whose gap is 2.51 eV with the supercell's settings. Unless it is said below, a deep level stays put while those edges move, so its depth changes by that edge's shift.", "The defect's levels aren't settled, since at a charge of 0 a run didn't finish or didn't settle.", "The study goes on without counting those runs of the defect, so none of the numbers below is settled. As the Fermi level rises through the gap, the defect's charge goes from +1 to 0, then −1. (+1/0) lies 1.11 eV above the valence-band top and 2.76 eV below the conduction-band bottom. (0/−1) lies 3.85 eV above the valence-band top and 0.02 eV below the conduction-band bottom. A missing state could only deepen the donor level.", "At a charge of +1, its nearest C (at first 1.09 Å away) moves about 0.9 Å outwards, and one C and one N have formed a bond of 1.51 Å. At a charge of 0, with one unpaired electron and 79% of the atoms' spin on one C, its nearest C (at first 1.09 Å away) moves about 0.1 Å outwards. At a charge of −1, its nearest C (at first 1.09 Å away) moves by under 0.05 Å on average.", "Formation energy, not settled: 1.79 eV with the Fermi level in mid-gap (0.68 eV at the valence-band top and 1.78 eV at the conduction-band bottom), with a chemical potential, counted from the element at 0 K, of −0.44 eV for H, in equilibrium with elemental C, elemental Pd, solid C₃H₆N₆, solid NH₄Cl from the Materials Project and solid Pd(NH₃)₄Cl₂·4NH₃. By these energies the crystal can't form from Cl₂, H₂ and N₂ at 1000 K and 1 bar (−1.20 eV for Cl, −0.71 eV for H and −1.03 eV for N), so, of the growths that its competing phases allow, the one that needs the least of those gases is taken, whether or not it is the best. These energies put the crystal 199 meV per atom above its competing phases of other formulas, so it is taken as level with them, which narrows the chemical potentials' range or fixes them.", "At a charge of +1 the defect can capture an electron from the conduction-band bottom, which frees 2.76 eV. Its luminescence isn't settled, since with the atoms held the charge of 0 didn't stay on the defect, so these numbers are only for information. The atoms then move, by 5.6 amu^½ Å in mass-weighted distance, and give 1.77 eV to phonons, so the emission peaks at 0.98 eV. Of that relaxation, 0.07 eV is the correction for the cell's size, mostly for the ions' polarisation beyond it. The motion and its forces are only those within the cell. By the forces that set off that motion, the phonons' mean energy is 22 meV, and so the Huang–Rhys factor is 80. That makes the band 0.47 eV wide at half its height in the cold, and 0.73 eV at 300 K. The two states' parabolas cross 0.14 eV up, which is the classical barrier to capture without light. Any error in HSE06's gap passes into these energies.", "At a charge of 0 at least one starting structure didn't settle, or rearranged the whole cell, and is left out. (0/−1) lies inside r²SCAN+rVV10's own conduction band, and is in the gap only if it really stays put while that edge moves to HSE06's.", "The remaining notes are on the crystal's structure and ground state.", "Its volume ends 7% smaller than in the measured structure from which it began. The calculation leaves out thermal and zero-point expansion."], "on_the_method": {"known_error": "This sort of defect wasn't checked systematically, but donors' levels deeper than 0.1 eV were 0.4 eV from measured ones on average, and anion vacancies' 0.6 eV; formation energies were 0.5 eV off for Schottky and Frenkel pairs, nearly all in halides, and a like calculation of neutral oxygen vacancies was 0.8 eV off."}}, "run_times": {"this_property": ["Our DFT code, r²SCAN single point, 2 runs (72 atoms): 17 s (18 k-points) and 48 s (72 k-points) on 16 vCPUs (Intel Xeon).", "Our DFT code, r²SCAN single point with band energies, 4 runs (72 atoms): from 16 s (36 k-points, bands at 4 k-points) to 73 s (18 k-points, bands at 60 k-points) on 16 vCPUs, summing to 3.2 min.", "Our DFT code, HSE06 single point with band energies (72 atoms, 12 k-points, bands at 3 k-points): 5.2 min on 32 vCPUs (Intel Xeon).", "Our DFT code, r²SCAN DFPT Γ-point phonons, permittivity and Born charges with their ground state (72 atoms, 24 k-points, further k-points of its own for the field's response): 7.3 min on 16 vCPUs (Intel Xeon).", "pydefect, finite-size charge corrections, 12 runs: 2 to 4 s each on 4 vCPUs (AMD EPYC), summing to 35 s.", "Its runs, timed or not, include those on the perfect crystal, and any on an element, but not those behind its hull of competing phases."]}}